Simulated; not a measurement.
{"formula": "CaGeS2", "space_group": "Pmn2_1", "property": "refractive index and optical absorption", "method": {"name": "r²SCAN by independent particles, moved to HSE06's gap, without excitons, local fields, phonons or spin–orbit coupling", "program": "dft", "known_error": "In our tests on 54 crystals with direct gaps over 1.2 eV, it missed the refractive index measured below the gap by 3% on average, while Abbe numbers were about a quarter too high, and absorption near the edge was often only half the measured."}, "notes": ["The onsets share the error of HSE06's gap. In our tests on 150 semiconductors to which it gave 1 to 4 eV, HSE06 missed the measured gap by 0.3 eV on average, and was up to about 1 eV too narrow in ionic ones.", "Coordinates of k are in the reciprocal axes of the conventional cell.", "The remaining notes are on the crystal's structure and ground state.", "The gap in r²SCAN is typically 20 to 30% too narrow, by our tests."], "caution": "Some of these results are doubtful; see the notes after them.", "values": {"refractive_index_at_long_wavelengths": 3.04, "electronic_permittivity": 9.22, "refractive_index_at_589_nm": 3.38, "refractive_index_at_589_nm_by_polarisation": {"along a": 3.89, "along b": 3.12, "along c": 3.11}, "birefringence_at_long_wavelengths": 0.382, "birefringence_at_589_nm": 0.782, "abbe_number": null, "onset_of_direct_absorption_at_1_per_μm_eV": 1.59, "onset_above_band_gap_eV": 0.01, "onset_of_direct_absorption_at_10_per_μm_eV": 2.19, "direct_absorption_at_589_nm_per_μm": 9.6, "efficiency_of_an_ideal_solar_cell_0.5_μm_thick_by_direct_absorption_percent": 30.4}, "structure": {"cell": {"a": 3.887, "b": 11.238, "c": 4.052}, "sites": [["Ca", "2a", 0, 0.1291, 0], ["Ge", "2a", 0, 0.6233, 0.017], ["S", "2a", 0, 0.3813, 0.91], ["S", "2a", 0, 0.873, 0.0028]], "relaxed_in": "r²SCAN", "starting_structure": "a calculated one from the Open Quantum Materials Database"}, "ground_state": {"method": "r²SCAN", "program": "dft", "energy_above_hull_meV_per_atom": 121, "magnetic_order": "none"}, "notes_on_the_results": {"notes": ["Every transition is moved up by 0.29 eV, which makes the least direct gap 1.59 eV, as in HSE06. That is also its band gap, to within 0.02 eV.", "The transition across r²SCAN's least direct gap, at a point near k = (0, 0.46, 0.45), is allowed: its Kane energy 2|p|²/m is 2.13 eV, as a mean over polarisations (0.00 along a, 0.01 along b and 6.4 along c).", "Some polarisation reaches 1 per μm at 1.59 eV, and at 1.81 eV all of them do, a spread of 0.22 eV. By axis, it is first reached at 1.59 eV along a, 1.81 eV along b and 1.59 eV along c.", "Up to 9 eV, the mean ε₂, smoothed by 0.1 eV, has peaks of 12 at 3.3 eV and 13 at 4.7 eV.", "Light of 589 nm lies above the direct gap, so the index there is the real part of a complex one, which we haven't tested and which can change fast with the wavelength. The mean index rises by 0.1484 from 656 to 486 nm, for an Abbe number of 16.1, which doesn't count, since the crystal absorbs at or near those wavelengths.", "Sunlight (AM1.5G) offers 26.1 mA/cm² above the band gap of 1.58 eV, of which a film 500 nm thick on a mirror, with no reflection at its front, absorbs 25.7. With only the radiative loss of a perfect absorber with that gap, a film's efficiency would be 30.4%."]}, "run_times": {"this_property": ["HSE06 single point with band energies (8 atoms, 96 k-points, bands at 5 k-points): 29 s on 16 vCPUs (AMD EPYC).", "r²SCAN single point with independent-particle optics (8 atoms, 100 k-points, 50-point k-mesh for the optics, 80 bands, k·p interpolation between the k-points): 37 s on 4 vCPUs (AMD EPYC).", "r²SCAN single point with independent-particle optics (8 atoms, 100 k-points, 1 k-point for the optics, 23 empty bands): 15 s on 4 vCPUs (AMD EPYC).", "Together these used 11 vCPU-minutes."]}}